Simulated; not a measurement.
{"formula": "KEuW2O8", "space_group": "C2/c", "property": "refractive index and optical absorption", "method": {"name": "r²SCAN by independent particles, moved to HSE06's gap, without excitons, local fields, phonons or spin–orbit coupling", "program": "dft", "known_error": "We have no test on magnets, and in our tests on 54 other crystals with direct gaps over 1.2 eV, it missed the refractive index measured below the gap by 3% on average."}, "notes": ["Spin–orbit coupling, which is left out, splits a partly filled f shell, and may change the gap and this spectrum markedly.", "The onsets share the error of HSE06's gap. We have no test on trivalent europium, whose empty 4f level may set the gap, and in our tests on three chalcogenides of divalent europium, whose gaps start from 4f levels, HSE06 was 1 to 1.5 eV narrower than the measured gap.", "The remaining notes are on the crystal's structure and ground state.", "r²SCAN puts Eu's filled 4f levels too high, which narrows the gap of a compound of divalent Eu or closes it, and its volume can be 5% too small. It also binds trivalent Eu too weakly, by about 0.6 eV for each Eu atom beyond its usual error, in our test against measurement.", "Beside the open 4f shell of trivalent Ce, Eu or Yb, the gap in r²SCAN usually opens at the 4f levels, and was 4 to 8 times too narrow in our tests on five oxides.", "r²SCAN can choose the wrong magnetic order, or give one to a crystal that really has none."], "caution": "Some of these results are doubtful; see the notes after them.", "values": {"refractive_index_at_long_wavelengths": 1.97, "electronic_permittivity": 3.87, "refractive_index_at_589_nm": 2.01, "refractive_index_at_589_nm_by_polarisation": {"at 27° from c": 1.98, "at 22° from a": 2.0, "at 16° from b": 2.03}, "birefringence_at_long_wavelengths": 0.046, "birefringence_at_589_nm": 0.052, "abbe_number": 31, "onset_of_direct_absorption_at_1_per_μm_eV": 3.51, "onset_above_band_gap_eV": 0.04, "onset_of_direct_absorption_at_10_per_μm_eV": 7.07, "direct_absorption_at_589_nm_per_μm": 0, "efficiency_of_an_ideal_solar_cell_0.5_μm_thick_by_direct_absorption_percent": 1.2}, "structure": {"cell": {"a": 10.771, "b": 10.515, "c": 7.597, "beta": 130.9}, "sites": [["K", "4e", 0, 0.202, 0.25], ["Eu", "4e", 0, 0.7727, 0.25], ["W", "8f", 0.1952, 0.5007, 0.7352], ["O", "8f", 0.0235, 0.3933, 0.9725], ["O", "8f", 0.1289, 0.0805, 0.6877], ["O", "8f", 0.19, 0.4271, 0.4425], ["O", "8f", 0.2266, 0.1559, 0.131]], "relaxed_in": "r²SCAN", "starting_structure": "a calculated one from the Materials Project"}, "ground_state": {"method": "r²SCAN", "program": "dft", "energy_above_hull_meV_per_atom": 0, "magnetic_order": "antiferromagnetic"}, "notes_on_the_results": {"notes": ["Every transition is moved up by 2.84 eV, which makes the least direct gap 3.50 eV, as in HSE06. The band gap in HSE06 is 3.48 eV, and without phonons nothing is absorbed between the two.", "The transition across r²SCAN's least direct gap is forbidden or nearly so: its Kane energy 2|p|²/m is under 0.01 eV. No transition at that point up to 3.0 eV higher has a mean Kane energy of 1 eV.", "Some polarisation reaches 1 per μm at 3.50 eV, and at 3.74 eV all of them do, a spread of 0.23 eV. The first polarisation lies at 35° from b and the last at 30° from c, 82° apart.", "Up to 11 eV, the mean ε₂, smoothed, has peaks of 0.82 at 3.9 eV and 7.5 at 8.2 eV.", "The shift exceeds the gap that it corrects, so the strength of the absorption near the edge is uncertain. Where that absorption is strong, the index is uncertain too, even at long wavelengths. In a magnet one shift for all transitions is crude, and those within an ion's own shell, which colour many such crystals, are missing. Its magnetic order, with its orbitals, has less symmetry than the given structure, and so adds to any difference between polarisations. Domains, or warmth, would average that part out. If p, d or f levels of W form a band edge, spin–orbit coupling mixes them, which can brighten a weak or forbidden transition, though not one that parity forbids, and can shrink the spread between polarisations. r²SCAN misplaces the f levels of Eu, so the transitions from or to them are unreliable.", "The remaining notes are on the crystal's structure and ground state.", "Its Eu has a moment of about 6 μB, which marks it as trivalent, or nearly so. The real trivalent ion has no moment in its ground state, since its orbital moment, which is left out here, cancels its spin. r²SCAN also puts its one empty majority-spin 4f level at or just above the Fermi level, which closes any real gap or makes it far too narrow.", "In its magnetic order, a distortion strains the crystal by up to 0.7% and shifts atoms by up to 0.06 Å, which is averaged out in the structure that is given."]}, "run_times": {"this_property": ["HSE06 single point with band energies (48 atoms, 12 k-points, bands at 7 k-points, spin-polarised): 3.0 min on 32 vCPUs (AMD EPYC).", "r²SCAN single point with independent-particle optics, 2 runs (48 atoms, 64 k-points, spin-polarised): 4.5 min (1 k-point for the optics, 149 empty bands) and 64 min (228 empty bands) on 16 vCPUs (AMD EPYC).", "Together these used 20 vCPU-hours."]}}